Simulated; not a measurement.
{"formula": "Ti5VMn6", "space_group": "Immm", "property": "magnetic moments under pressure", "method": {"name": "r²SCAN, from cells of slightly less and more volume with the shape and atoms relaxed, at 0 K", "program": "dft", "known_error": "In our tests of r²SCAN on three strongly magnetic metals, the net moment's fall with pressure was within 12% of the measured one in two of them, but three times too small in YFe₂, and in 29 crystals whose d ln m/d ln V was 1 or more, another meta-GGA found no magnetic order in half, and typically differed by a factor of two in the rest."}, "notes": ["r²SCAN can give V, Cr or Mn moments that are too large, or that the real metal lacks, and may then make it far too soft. In one test, on ten metals in which a third or more of the atoms were of those elements and had at least 1 μB, three bulk moduli were 24 to 43% below the measured ones, and the rest within 18%.", "The remaining notes are on the crystal's structure and ground state.", "A non-collinear magnetic order, of which none was calculated, may be lower.", "r²SCAN can give a metal moments that are too large, or that the real one lacks, and can choose the wrong order."], "values": {"log_moment_slope_with_log_volume": 4.01, "hydrostatic_bulk_modulus_GPa": 69.2}, "structure": {"cell": {"a": 4.24, "b": 6.05, "c": 12.826}, "sites": [["Ti", "2a", 0, 0, 0], ["Ti", "4i", 0, 0, 0.3293], ["Ti", "4j", 0.5, 0, 0.1676], ["V", "2d", 0.5, 0, 0.5], ["Mn", "4h", 0, 0.241, 0.5], ["Mn", "8l", 0, 0.2534, 0.163]], "relaxed_in": "r²SCAN", "starting_structure": "a guess, made by putting other elements into another crystal's structure, and relaxing or resizing it with learned potentials"}, "ground_state": {"method": "r²SCAN", "program": "dft", "energy_above_hull_meV_per_atom": 6, "magnetic_order": "ferrimagnetic"}, "notes_on_the_results": {"notes": ["With 2% less and more volume (steps of 0.02 in ln V), and the shape and atoms relaxed, in the same magnetic order, the pressure changes by +1.44 and −1.32 GPa, which is a bulk modulus of 69.2 GPa. Each 1% of volume changes a by 0.31%, b by 0.34% and c by 0.35%.", "The integral of the spin density's size, which is 1.78 μB per atom, changes by −8.41% when squeezed and by +7.65% when stretched, so d ln m/d ln V is 4.01. The net moment changes by −0.345 and +0.342 μB per formula unit."]}, "run_times": {"this_property": ["r²SCAN relaxation in a fixed cell, 8 runs (12 atoms, 540 k-points, spin-polarised): from 40 s (3 steps) to 81 s (2 steps) on 16 vCPUs, summing to 7.4 min."]}}